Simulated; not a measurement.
{"material": "amorphous SiO₂/largely crystalline HfO₂ with an oxide layer of 50% Ga and 50% Ti", "family": "dipole layers between amorphous silica and largely crystalline hafnia", "design": {"dopant": "Ga", "codopant": "Ti", "share": 50}, "added_cations_1e14_per_cm2": {"Ga": 3.63, "Ti": 3.63}, "method": "Learned potentials made this structure. NEP89 quenched the two films, and PET-MAD relaxed them, and then, with every mass set to 25 u, melted the middle of the stack at 5000 K, held it at 3200 K for 4.5 ps, cooled it to 1400 K in 9 ps and then to 100 K, and relaxed it. r²SCAN at 500 eV (PAW, Γ point, dipole correction) then relaxed it for up to 12 steps, towards 0.12 eV/Å. Atoms tagged 0 stayed where the potentials put them, and those tagged 2 moved as one body. The undoped stacks' and crystalline oxides' values were calculated beforehand in the DFT code, with the same PAW files. A threshold shift is the vacuum step of a blank, which is the same stack with a layer of HfO₂, less this stack's.", "check_against_measurements": "This method missed its check: for six elements, differences between mean shifts were 0.32 V off, where 0.25 was allowed and predicting no change gives 0.44. That supports a large change's direction, and not its size. The other quantities are unchecked. No measured shift was compared for Ga. Measured with Ti alone, in other stacks: about +0.25 V for 1 nm of its oxide (Maeng et al., Applied Physics Letters 96, 082905, 2010).", "limits": "There is no silicon channel, gate metal or fixed charge, and the layer was put at the interface by hand. The potentials have no explicit long-range electrostatics. PET-MAD's energies favour large dipoles more than r²SCAN's do, so it probably exaggerates differences between layers. The slab's free faces can set its gap. The melt's height is fixed by an assumed volume for each oxide, which the added thickness mostly repeats.", "note": "This is one small glass. Its step scatters from glass to glass by 0.6 to 1.2 V, depending on the layer, so only the mean of many is a prediction. A state's shares are as the DFT code divides it among the atoms, and another division would give other shares.", "zero_of_the_shifts": "The blank only adds HfO₂ to HfO₂, which should shift nothing, yet its vacuum step lies 0.26 ± 0.05 V from that of the stack with no layer, for an unknown cause. So the zero of these shifts is unsure by about that much, and those from the blank were mostly more negative than the measured ones.", "threshold_shift_of_all_cells_V": {"mean": 0.102, "standard_error": 0.063, "cells": 127, "mean_from_the_stack_with_no_layer": 0.364}, "r2SCAN": {"vacuum_step_hafnia_less_silica_eV": -1.118, "slab_gap_eV": 3.073, "highest_filled_state_shares": {"Si": 0.0, "O": 0.94, "Hf": 0.06, "Ti": 0.0, "Ga": 0.0}, "lowest_empty_state_shares": {"Si": 0.01, "O": 0.2, "Hf": 0.03, "Ti": 0.75, "Ga": 0.02}, "threshold_shift_V": -0.425, "largest_force_left_eV_per_angstrom": 0.113, "dopants": {"Ga": {"effective_coordination_number": 3.9, "oxygen_bond_angstrom": 1.858, "share_of_its_oxygens_on_Si": 0.23, "share_of_its_oxygens_on_Hf": 0.62}, "Ti": {"effective_coordination_number": 4.24, "oxygen_bond_angstrom": 1.867, "share_of_its_oxygens_on_Si": 0.24, "share_of_its_oxygens_on_Hf": 0.65}}, "Si_O_Si_bridges": 44, "oxygens_on_one_Si": 8, "O_O_bonds": 0}, "structure_from_the_learned_potentials": {"cell_angstrom": [10.5, 10.5, 29.0], "elements": "Si O Si Si Si O O O O Si O O Si O O O O O Si O O Si O O Si Si O Si O Si O O O O Si O O Si O Si O O O Si Si O Si Si Si O Si O O O Si O O O O O O O O Si O O O O O Si O O Hf O Hf O O O O O O Hf O O O Hf Hf O Hf O O Hf Hf Hf O O Hf O Hf O O Hf Hf Hf O Hf O O O Hf O O Hf Hf Hf O O O O O O Hf O O Hf O O O O O O O O O O Hf O O Hf Hf O O O O O O O O O Ti Ga Ti O Ga Ti O O O Ga O O O O Ti Ga O", "tags": "0000100111000100000111001101100111011011100001101100001110011011110010002212121222122121222221112111211221222211221221211221112222211111121111111111111111111111111111", "positions_angstrom": [[8.664, 9.329, 6.388], [10.185, 8.838, 6.327], [7.684, 6.596, 6.241], [7.259, 2.282, 8.667], [9.158, 7.266, 11.21], [2.057, 10.131, 6.309], [5.978, 1.662, 7.873], [4.008, 6.131, 12.583], [5.695, 7.985, 11.803], [2.729, 2.364, 9.272], [9.453, 3.037, 5.394], [3.985, 9.291, 7.784], [4.941, 5.082, 6.414], [9.555, 9.898, 9.776], [10.035, 4.465, 7.643], [1.264, 8.725, 8.373], [8.048, 9.364, 7.908], [1.68, 3.224, 8.44], [7.469, 8.053, 8.708], [4.732, 10.395, 12.53], [3.768, 7.463, 10.077], [3.284, 10.442, 13.332], [6.226, 5.941, 5.898], [8.746, 0.332, 5.778], [5.234, 4.392, 9.372], [4.713, 6.772, 11.274], [8.416, 2.32, 7.552], [8.672, 0.365, 10.771], [4.052, 3.272, 9.644], [5.539, 1.998, 6.327], [4.389, 0.881, 6.057], [9.076, 8.162, 12.569], [9.303, 5.71, 11.662], [7.93, 1.516, 9.919], [3.386, 0.126, 7.098], [1.875, 1.936, 10.577], [0.672, 4.803, 10.17], [2.026, 5.938, 6.262], [0.027, 7.617, 10.393], [5.753, 9.614, 11.507], [6.691, 3.684, 9.24], [6.88, 1.986, 5.405], [7.811, 8.13, 5.64], [4.512, 8.522, 9.086], [0.859, 4.606, 8.557], [9.963, 0.962, 11.655], [1.114, 0.813, 11.452], [1.22, 8.806, 6.751], [0.325, 5.046, 11.757], [5.403, 5.477, 10.565], [9.922, 4.499, 6.014], [8.8, 5.603, 5.619], [1.813, 5.718, 7.863], [5.887, 7.891, 8.567], [9.02, 8.251, 14.183], [1.234, 6.239, 12.452], [7.331, 10.181, 11.525], [4.932, 5.23, 8.018], [3.539, 5.602, 5.796], [1.424, 9.875, 10.733], [3.589, 0.584, 14.769], [0.9, 5.006, 5.498], [5.059, 9.768, 10.047], [0.453, 9.033, 9.755], [7.946, 7.717, 10.224], [8.788, 9.733, 14.678], [4.967, 3.49, 6.103], [1.839, 7.519, 6.009], [2.698, 8.902, 13.345], [8.409, 1.913, 5.981], [7.998, 6.759, 7.856], [3.024, 1.074, 8.342], [6.195, 5.225, 22.08], [7.307, 3.476, 21.79], [1.968, 9.013, 18.274], [10.028, 10.473, 21.592], [5.409, 5.81, 15.165], [7.637, 1.726, 23.604], [3.49, 6.515, 17.788], [4.828, 1.723, 23.555], [10.027, 3.468, 21.588], [3.531, 10.473, 23.179], [0.405, 3.793, 18.005], [2.059, 10.472, 21.787], [7.308, 10.478, 21.79], [9.724, 6.947, 19.435], [0.943, 1.722, 22.069], [8.369, 1.627, 19.845], [0.945, 8.723, 22.071], [2.386, 8.724, 23.601], [2.386, 1.725, 23.595], [8.783, 3.473, 23.177], [0.945, 5.222, 22.07], [9.51, 3.489, 19.561], [8.364, 0.438, 17.59], [0.875, 2.445, 15.896], [6.196, 8.727, 22.078], [7.694, 4.444, 15.707], [4.879, 6.89, 19.412], [0.778, 5.402, 19.968], [4.779, 10.476, 21.596], [1.529, 1.858, 17.943], [9.581, 3.55, 16.294], [8.782, 10.475, 23.178], [7.639, 5.224, 23.606], [4.372, 7.309, 16.128], [10.08, 1.724, 23.548], [4.829, 5.224, 23.554], [2.057, 6.973, 21.788], [6.192, 1.726, 22.079], [3.494, 5.255, 19.883], [6.457, 1.211, 15.511], [3.531, 6.972, 23.18], [3.529, 3.473, 23.179], [9.59, 10.393, 19.346], [10.026, 6.972, 21.588], [4.829, 8.722, 23.551], [8.709, 8.641, 19.334], [2.386, 5.223, 23.6], [3.45, 8.554, 19.533], [5.675, 1.69, 19.978], [8.785, 6.973, 23.179], [7.639, 8.729, 23.605], [5.73, 0.22, 17.92], [4.784, 3.602, 19.472], [0.868, 7.081, 17.798], [4.778, 6.973, 21.595], [10.081, 5.221, 23.545], [4.778, 3.473, 21.596], [2.058, 3.475, 21.783], [10.081, 8.718, 23.547], [5.818, 3.561, 13.612], [0.699, 8.786, 19.906], [5.898, 8.655, 19.959], [2.996, 3.294, 18.315], [4.67, 10.239, 19.549], [5.961, 5.207, 19.923], [7.307, 6.976, 21.795], [4.912, 10.406, 16.052], [2.095, 5.182, 18.509], [5.938, 3.081, 17.93], [6.013, 6.876, 17.478], [0.562, 1.817, 19.736], [0.273, 4.996, 15.43], [8.91, 6.365, 17.199], [0.543, 10.459, 17.816], [3.389, 9.056, 16.762], [1.992, 0.806, 12.813], [8.717, 5.278, 19.711], [4.545, 4.816, 13.862], [10.469, 6.633, 16.216], [7.28, 6.19, 16.216], [2.946, 0.486, 18.598], [1.33, 3.636, 14.423], [1.823, 7.378, 13.718], [8.471, 3.037, 17.855], [0.492, 3.778, 12.763], [2.687, 6.697, 15.08], [8.237, 0.522, 15.759], [8.001, 7.183, 14.849], [3.097, 3.944, 14.404], [0.081, 7.775, 14.719], [8.728, 2.198, 15.028], [7.046, 1.703, 18.422], [6.94, 2.908, 14.854], [5.562, 8.759, 15.368]]}, "structure_after_r2SCAN": {"cell_angstrom": [10.5, 10.5, 29.0], "elements": "Si O Si Si Si O O O O Si O O Si O O O O O Si O O Si O O Si Si O Si O Si O O O O Si O O Si O Si O O O Si Si O Si Si Si O Si O O O Si O O O O O O O O Si O O O O O Si O O Hf O Hf O O O O O O Hf O O O Hf Hf O Hf O O Hf Hf Hf O O Hf O Hf O O Hf Hf Hf O Hf O O O Hf O O Hf Hf Hf O O O O O O Hf O O Hf O O O O O O O O O O Hf O O Hf Hf O O O O O O O O O Ti Ga Ti O Ga Ti O O O Ga O O O O Ti Ga O", "tags": "0000100111000100000111001101100111011011100001101100001110011011110010002212121222122121222221112111211221222211221221211221112222211111121111111111111111111111111111", "positions_angstrom": [[8.664, 9.329, 6.388], [10.185, 8.838, 6.327], [7.684, 6.596, 6.241], [7.259, 2.282, 8.667], [9.179, 7.236, 11.146], [2.057, 10.131, 6.309], [5.978, 1.662, 7.873], [3.904, 6.261, 12.555], [5.674, 8.006, 11.772], [2.727, 2.361, 9.265], [9.453, 3.037, 5.394], [3.985, 9.291, 7.784], [4.941, 5.082, 6.414], [9.557, 9.89, 9.758], [10.035, 4.465, 7.643], [1.264, 8.725, 8.373], [8.048, 9.364, 7.908], [1.68, 3.224, 8.44], [7.469, 8.053, 8.708], [4.774, 10.482, 12.486], [3.737, 7.469, 10.046], [3.317, 10.475, 13.278], [6.226, 5.941, 5.898], [8.746, 0.332, 5.778], [5.223, 4.389, 9.375], [4.683, 6.816, 11.239], [8.416, 2.32, 7.552], [8.683, 0.358, 10.754], [4.049, 3.267, 9.64], [5.539, 1.998, 6.327], [4.389, 0.881, 6.057], [9.194, 8.206, 12.438], [9.286, 5.689, 11.64], [7.928, 1.509, 9.909], [3.386, 0.126, 7.098], [1.883, 1.904, 10.559], [0.636, 4.787, 10.136], [2.026, 5.938, 6.262], [0.007, 7.556, 10.264], [5.764, 9.64, 11.487], [6.684, 3.686, 9.247], [6.88, 1.986, 5.405], [7.811, 8.13, 5.64], [4.512, 8.522, 9.086], [0.859, 4.606, 8.557], [9.965, 0.964, 11.632], [1.109, 0.797, 11.441], [1.22, 8.806, 6.751], [0.309, 5.019, 11.712], [5.334, 5.456, 10.613], [9.922, 4.499, 6.014], [8.8, 5.603, 5.619], [1.813, 5.718, 7.863], [5.887, 7.891, 8.567], [9.269, 8.291, 14.044], [1.239, 6.211, 12.318], [7.342, 10.172, 11.497], [4.932, 5.23, 8.018], [3.539, 5.602, 5.796], [1.401, 9.838, 10.752], [3.628, 0.594, 14.726], [0.9, 5.006, 5.498], [5.051, 9.772, 10.035], [0.445, 9.012, 9.744], [7.924, 7.697, 10.22], [9.094, 9.793, 14.495], [4.967, 3.49, 6.103], [1.839, 7.519, 6.009], [2.822, 8.916, 13.22], [8.409, 1.913, 5.981], [7.998, 6.759, 7.856], [3.024, 1.074, 8.342], [6.267, 5.187, 21.799], [7.379, 3.437, 21.508], [2.09, 9.005, 18.035], [10.1, 10.434, 21.311], [5.537, 5.75, 14.923], [7.709, 1.688, 23.322], [3.702, 6.418, 17.547], [4.9, 1.684, 23.274], [10.099, 3.43, 21.307], [3.603, 10.434, 22.898], [0.52, 3.764, 17.774], [2.13, 10.433, 21.506], [7.38, 10.439, 21.509], [9.84, 6.862, 19.15], [1.015, 1.684, 21.788], [8.446, 1.585, 19.584], [1.017, 8.684, 21.79], [2.458, 8.685, 23.32], [2.458, 1.687, 23.314], [8.855, 3.434, 22.896], [1.017, 5.183, 21.789], [9.6, 3.429, 19.294], [8.491, 0.409, 17.33], [0.975, 2.399, 15.689], [6.268, 8.688, 21.797], [7.829, 4.456, 15.394], [4.974, 6.862, 19.177], [0.873, 5.388, 19.692], [4.851, 10.437, 21.314], [1.632, 1.824, 17.677], [9.698, 3.647, 16.07], [8.854, 10.436, 22.897], [7.711, 5.185, 23.325], [4.551, 7.286, 15.903], [10.152, 1.685, 23.267], [4.901, 5.186, 23.273], [2.129, 6.934, 21.507], [6.264, 1.687, 21.798], [3.566, 5.206, 19.664], [6.642, 1.199, 15.228], [3.603, 6.933, 22.899], [3.601, 3.434, 22.898], [9.705, 10.338, 19.061], [10.098, 6.933, 21.307], [4.901, 8.684, 23.27], [8.85, 8.573, 18.987], [2.458, 5.184, 23.319], [3.535, 8.515, 19.318], [5.756, 1.658, 19.696], [8.857, 6.935, 22.898], [7.711, 8.691, 23.324], [5.87, 0.19, 17.655], [4.877, 3.56, 19.188], [1.066, 7.07, 17.555], [4.85, 6.935, 21.314], [10.153, 5.182, 23.264], [4.85, 3.434, 21.315], [2.13, 3.436, 21.502], [10.153, 8.68, 23.266], [5.944, 3.534, 13.35], [0.803, 8.79, 19.632], [5.998, 8.619, 19.669], [3.109, 3.259, 18.05], [4.769, 10.204, 19.268], [6.04, 5.17, 19.639], [7.379, 6.938, 21.514], [5.124, 10.371, 15.788], [2.228, 5.148, 18.264], [6.048, 3.052, 17.653], [6.226, 6.882, 17.195], [0.641, 1.766, 19.469], [0.531, 4.958, 15.198], [9.186, 6.143, 16.906], [0.662, 10.429, 17.534], [3.672, 9.021, 16.642], [2.0, 0.82, 12.797], [8.806, 5.224, 19.437], [4.68, 4.763, 13.66], [10.759, 6.602, 15.945], [7.487, 6.19, 15.998], [3.048, 0.463, 18.37], [1.468, 3.525, 14.238], [2.158, 7.263, 13.459], [8.587, 2.991, 17.572], [0.529, 3.72, 12.65], [2.794, 6.689, 14.984], [8.459, 0.582, 15.513], [8.192, 7.28, 14.722], [3.235, 3.89, 14.176], [0.294, 7.762, 14.51], [8.908, 2.25, 14.774], [7.161, 1.669, 18.151], [7.12, 2.903, 14.565], [5.675, 8.724, 15.019]]}, "run_times": ["melt and quench of 2 cells with the learned potential PET-MAD, 64 runs (166 atoms): 3,446 to 5,649 s each on 4 vCPUs (AMD EPYC).", "r²SCAN relaxation, 128 runs (166 atoms): 92 to 744 s each on 16 vCPUs (AMD EPYC, Intel Xeon).", "HSE06 single point, 4 runs (166 atoms): 446 to 1,304 s each on 16 vCPUs (AMD EPYC, Intel Xeon)."]}